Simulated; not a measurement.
{"formula": "V2O3", "space_group": "R-3c", "property": "sound speeds, the Debye temperature, and rough estimates of the thermal conductivity", "method": {"name": "Christoffel's equation for sound, starting from the crystal as relaxed in PBEsol", "program": "dft", "run_in": "PBEsol", "by_quantity": ["Debye temperature, longitudinal speed of sound, transverse speed of sound: PBEsol, from the elastic constants"], "in_general": "The elastic constants, from strained cells in the ground state's own method, give the speeds and the Debye temperature. Cahill's model gives the conductivity of a glass, and Slack's formula a rough one for the crystal, with no scattering calculated and the anharmonicity guessed from Poisson's ratio. In our test on 51 measured crystals, with r²SCAN's elastic constants, Slack's was typically off by a factor of 2.6, either way. The ground state's own program gives the stresses. Our own scripts fit the elastic constants to them, and apply the published formulas.", "caveats": ["The ground state's runs didn't search the filling of the open d or f shell, so a state of lower energy, perhaps with a gap, may have been missed."]}, "structure": {"cell": {"a": 4.775, "c": 14.233}, "sites": [["V", "12c", 0, 0, 0.1603], ["O", "18e", 0.3256, 0, 0.25]], "relaxed_in": "PBEsol", "starting_structure": "a measured one from the Crystallography Open Database"}, "values": {"longitudinal_sound_speed_of_a_polycrystal_in_km/s": 8.85, "shear_sound_speed_of_a_polycrystal_in_km/s": 4.78, "Debye_mean_of_the_sound_speeds_in_km/s": 5.29, "highest_sound_speed_in_any_direction_in_km/s": 9.56, "lowest_sound_speed_in_any_direction_in_km/s": 4.23, "acoustic_impedance_of_a_polycrystal_in_MRayl": 47.0, "Debye_temperature_from_the_elastic_constants_in_K": 747, "least_lattice_thermal_conductivity_at_300_K_by_Cahill's_model_in_W/(m_K)": 1.59, "lattice_thermal_conductivity_at_300_K_by_Slack's_formula_in_W/(m_K)": null}, "notes_on_the_results": {"notes": ["Sound, from the elastic constants by the DFT code's PBEsol: in a polycrystal 8.85 km/s lengthwise and 4.78 in shear, from a bulk modulus of 255 GPa, a shear modulus of 121 GPa and a density of 5.31 g/cm³. Its acoustic impedance is 47.0 MRayl.", "The three waves' speeds in km/s are 8.31, 5.65 and 4.29 along a; 9.02, 5.58 and 5.58 along c. Over all directions they range from 4.23 to 9.56.", "Debye temperature: 747 K, from a mean speed of 5.29 km/s, which is over the single crystal's directions and weights the slowest waves most.", "Cahill's model gives 1.59 W/(m K) at 300 K for the conductivity that its lattice would have as a glass, which is roughly the least that it could have.", "In PBEsol it is a metal, whose electrons carry and scatter heat, so Slack's estimate is left out."]}, "run_times": {"this_calculation": ["PBEsol relaxation in a fixed cell for the elastic constants, 5 runs (10 atoms, 14×14×14 k-mesh, spin-polarised): from 41 s (3 steps) to 5.2 min (5 steps) on 16 vCPUs (Intel Xeon), summing to 13 min."]}}